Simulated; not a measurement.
{"formula": "ScZr2Ni4Si4", "space_group": "Immm", "property": "orbital make-up of the electronic states", "method": {"name": "r²SCAN, with Löwdin's projections of the states", "program": "our DFT code", "known_error": "In our tests on 61 crystals, our DFT code and VASP agreed within 0.05 eV on a centre and 1 point on a share nine times in ten, but another choice of orbitals often changes a share by 10 to 60% of itself, and typically moves a centre by 0.1 eV, or by 0.3 for an early metal's d and 0.7 for a metal's p."}, "notes": ["Our DFT code projects the states on free atoms' orbitals, made orthogonal by Löwdin's method, and our own script averages over energy, so counts and shares are approximate.", "A shell's centre is the mean energy of the middle 80% of its filled states, over all its element's atoms, and its marks are the means around their 10% and 90% points. Its count includes its share of the bonds, so a formally empty shell has one too.", "Energies are from the Fermi level, and states are counted down to −12 eV, or −17 for Sc 3d, Zr 4d and Si 3p. A shell may have gaps between its marks, so its centre is a mean and needn't be a level. Weight in a distant band can pull a mark far out, and the centre too.", "Densities of states are of both spins, and are converged to about 5%, except beside narrow peaks and in dips. Those at the Fermi level are averaged over about 0.1 eV, so beside a steep edge they take in its tail.", "The rest of the states lies in shells that aren't named, such as most elements' outer s, or in no orbital, as between the atoms. Most metals' empty p shells aren't projected on, so their neighbours' counts and shares take in part of that weight.", "The d shell of Sc is wide enough to take in part of the neighbours' states, so its weight in the filled states and at the Fermi level can be too high."], "structure": {"cell": {"a": 3.857, "b": 6.379, "c": 12.7}, "sites": [["Sc", "2a", 0, 0, 0], ["Zr", "4j", 0.5, 0, 0.3733], ["Ni", "8l", 0, 0.301, 0.3232], ["Si", "4h", 0, 0.193, 0.5], ["Si", "4i", 0, 0, 0.2146]], "relaxed_in": "r²SCAN", "starting_structure": "a calculated one from the Open Quantum Materials Database"}, "values": {"filled_shells": {"Sc 3d": {"electrons_per_atom": 2.0, "centre_eV": -2.16, "lower_mark_eV": -6.2, "upper_mark_eV": -0.2}, "Zr 4d": {"electrons_per_atom": 3.2, "centre_eV": -2.91, "lower_mark_eV": -7.2, "upper_mark_eV": -0.7}, "Ni 3d": {"electrons_per_atom": 8.9, "centre_eV": -2.39, "lower_mark_eV": -4.0, "upper_mark_eV": -1.1}, "Si 3p": {"electrons_per_atom": 3.1, "centre_eV": -3.59, "lower_mark_eV": -6.2, "upper_mark_eV": -1.0}}, "states_at_the_fermi_level_per_eV_per_atom": 0.57, "mean_states_per_eV_per_atom_in_ranges_from_the_fermi_level": {"−1.5 to 0 eV": 0.71, "−0.3 to 0 eV": 0.52, "0 to 0.3 eV": 0.46, "0 to 1.5 eV": 0.44}, "shares_at_the_fermi_level_percent": {"Ni 3d": 46, "Si 3p": 18, "Zr 4d": 16, "Sc 3d": 15, "the rest": 5}, "states_at_the_fermi_level_per_eV_per_atom_of_its_element": {"Sc 3d": 0.94, "Zr 4d": 0.5, "Ni 3d": 0.71, "Si 3p": 0.28}}, "ground_state": {"method": "r²SCAN", "program": "our DFT code", "energy_above_hull_meV_per_atom": 11, "magnetic_order": "none"}, "notes_on_the_results": {"notes": ["Within 1.5 eV of the Fermi level the density of states, per eV and atom and averaged over about 0.1 eV, is highest (1.47) at −1.45 eV. Within 1.5 eV of the Fermi level it is lowest (0.28) at +0.65 eV."]}, "run_times": {"this_property": ["Our DFT code, r²SCAN single point with density of states (11 atoms, 10×10×10 k-mesh, 18×18×18 k-mesh for the density of states): 70 s on 16 vCPUs (AMD EPYC)."]}}